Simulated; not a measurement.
{"formula": "CeMg2TiN4", "space_group": "Pmn2_1", "property": "Bader charges", "method": {"name": "r²SCAN, with Bader's analysis of the density", "program": "our DFT code", "known_error": "In our tests on over 100 crystals, our DFT code's and VASP's mean charges of an element differed by 0.01 e in the median, and by about 0.3 e at most, in perchlorates, where our DFT code's match a calculation with all the electrons."}, "notes": ["Sites are numbered by element in the order of the structure's list, and are given only where an element's atoms differ by 0.05 e or more.", "A Bader charge is not an oxidation state: in a salt it's usually smaller, and in an alloy it also counts how the atoms share the space.", "Our own script averages the atoms' charges, and gives any maximum of the density on a bond between two like atoms of a non-metal or metalloid to those atoms.", "The remaining notes are on the crystal's structure and ground state.", "The gap in r²SCAN is typically 20 to 30% too narrow, by our tests."], "structure": {"cell": {"a": 7.492, "b": 6.283, "c": 4.596}, "sites": [["Ce", "2a", 0, 0.1767, 0], ["Mg", "4b", 0.241, 0.6647, 0.0024], ["Ti", "2a", 0, 0.8103, 0.5302], ["N", "2a", 0, 0.1317, 0.4968], ["N", "2a", 0, 0.825, 0.9558], ["N", "4b", 0.2251, 0.6658, 0.4832]], "relaxed_in": "r²SCAN", "starting_structure": "a calculated one from the Alexandria database"}, "values": {"mean_charges_e": {"Ce": 2.01, "Mg": 1.7, "Ti": 2.01, "N": -1.85}, "charges_of_unlike_sites_e": {"N1": -1.77, "N2": -1.84, "N3": -1.91}, "mean_basin_volumes_Å3": {"Ce": 17.6, "Mg": 5.3, "Ti": 8.5, "N": 17.9}}, "ground_state": {"method": "r²SCAN", "program": "our DFT code", "energy_above_hull_meV_per_atom": 65, "magnetic_order": "none"}, "run_times": {"this_property": ["Our DFT code, r²SCAN single point with Bader charges (16 atoms, 200 k-points): 1.7 min on 4 vCPUs (Intel Xeon)."]}}